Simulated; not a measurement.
{"formula": "AlSb0.745P0.255", "space_group": "F-43m", "property": "random alloy", "of": {"alloy": "AlSb1-xPx", "x": 0.255}, "method": {"name": "r²SCAN+rVV10 on a special quasirandom cell of 110 atoms, at 0 K and without the entropy of mixing; the gap is HSE06's without spin–orbit coupling, self-consistent on one k-point, plus what a dense mesh adds in the end members, and with degenerate band edges averaged", "program": "The DFT code, and icet 4.0 for the arrangement", "known_error": "In our tests on 14 alloys of tetrahedral semiconductors, the gap (with spin–orbit coupling, where that was calculated) was on average 0.2 eV narrower than the measured one (mostly at low temperature); and outside the nitrides the bowing was on average 0.1 eV off, and usually too small."}, "notes": ["The distances are means over each shared site's 4 nearest atoms.", "Our list of phases has no other structure of this formula, so none was compared.", "Coordinates of k are in the reciprocal axes of the conventional cell."], "structure": {"cell": {"a": 5.974}, "sites": [["Al", "4a", 0, 0, 0], [{"Sb": 0.745, "P": 0.255}, "4c", 0.25, 0.25, 0.25]], "relaxed_in": "r²SCAN+rVV10", "starting_structure": "one between the relaxed AlSb and AlP, both begun in the structure of AlSb, which is a measured one from the Crystallography Open Database"}, "values": {"band_gap_eV": 1.64, "band_gap_with_spin_orbit_eV": 1.49, "gap_type": "indirect", "valence_top_at": "Γ", "conduction_bottom_at": "near k = (0.89, 0, 0)", "bowing_at_this_x_eV": 1.46, "end_members_gaps_in_this_structure_eV": {"AlSb": 1.76, "AlP": 2.36}, "mixing_energy_meV_per_atom": 39.4, "interaction_parameter_eV_per_shared_site": 0.416, "formation_energy_eV_per_atom": -0.323, "density_g_per_cm3": 3.91, "volume_Å3_per_atom": 26.65, "volume_above_vegards_law_percent": -0.5, "mean_nearest_neighbour_distances_Å": {"Al–Sb": 2.65, "Al–P": 2.42}}, "ground_state": {"method": "r²SCAN+rVV10", "program": "dft", "energy_above_hull_meV_per_atom": 39}, "notes_on_the_results": {"notes": ["The gap with spin–orbit coupling is HSE06's, less the 0.15 eV that the coupling takes from r²SCAN+rVV10's gap in this cell.", "The structure is the supercell's average, in AlSb's symmetry, and the atoms lie up to 0.33 Å from its sites. A learned potential took the relaxation's first steps, and DFT finished it.", "The formation energy is relative to fcc Al, rhombohedral Sb and black P (measured enthalpies start from red P or else from white P, which lies higher)."]}, "run_times": {"this_property": ["r²SCAN+rVV10 single point, 7 runs (2 atoms): from 1 s (1,024 k-points) to 6 s (6×6×6 k-mesh, spin-polarised) on 4 vCPUs, summing to 26 s.", "r²SCAN+rVV10 relaxation, 2 runs (2 atoms, 6×6×6 k-mesh, 4 steps): 6 to 7 s each on 4 vCPUs.", "r²SCAN+rVV10 relaxation (110 atoms, 2×2×2 k-mesh, 5 steps): 27 min on 16 vCPUs (Intel Xeon).", "r²SCAN+rVV10 single point with band energies, 8 runs (2 atoms): from 1 s (6×6×6 k-mesh, bands at 68 k-points) to 3 s (55 k-points, bands at 5 k-points) on 4 vCPUs, summing to 14 s.", "r²SCAN+rVV10 single point with band energies (110 atoms, 1 k-point, bands at 8 k-points): 8.2 min on 16 vCPUs (Intel Xeon).", "r²SCAN+rVV10+SOC single point with band energies, 4 runs (2 atoms): from 4 s (55 k-points, bands at 5 k-points) to 14 s (5×5×5 k-mesh, bands at 9 k-points) on 4 vCPUs, summing to 36 s.", "r²SCAN+rVV10+SOC single point with band energies (110 atoms, 1 k-point, bands at 2 k-points): 29 min on 32 vCPUs (AMD EPYC).", "The learned potential PET-MAD, first guess at the structure, which DFT may not use (2 atoms): 13 s on 4 vCPUs (Intel Xeon).", "The learned potential PET-MAD, relaxations of the shaken end members, with the choice of their supercell (110 atoms): 39 s on 4 vCPUs (Intel Xeon).", "HSE06 single point with band energies, 4 runs (2 atoms, bands at 5 k-points): from 8 s (6×6×6 k-mesh) to 26 s (55 k-points) on 16 vCPUs, summing to 68 s.", "icet and the learned potential PET-MAD, search for a special quasirandom structure, and its relaxation to start DFT from (110 atoms): 35 s on 4 vCPUs (Intel Xeon).", "HSE06 single point with unfolded bands (110 atoms, 1 k-point, bands at 3 k-points): 28 min on 32 vCPUs (AMD EPYC).", "Together these used 41 vCPU-hours.", "Of these, the runs added for a random alloy's supercell used 41 vCPU-hours.", "Its runs, timed or not, include those on its pure end members."]}}